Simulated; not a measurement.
{"property": "core-level binding energies and their shifts (XPS)", "surface": "hydroxylated MgO(111), with 13.1 bridging OH per nm²", "species": "Hf(NMe2)4 (tetrakis(dimethylamido)hafnium), adsorbed whole. Its Hf is bonded to 1 O of the surface. It accepts 3 hydrogen bonds.", "series": ["Core levels after adsorption of Hf(NMe2)4 on hydroxylated crystalline oxides, changing the oxide"], "slab": "The slab was cut from the bulk crystal, with 3 layers of Mg, of which the lowest is held. Both its outer planes are of OH. Here its cell has 48 H, 48 O, 36 Mg, Hf, 8 C and 4 N in all, on 0.91 nm², which makes 1.09 of the added species per nm².", "definition": "A binding energy is the energy that takes one electron out of that atom's core shell, with the other electrons relaxed and the nuclei held, as in the main line of an X-ray photoelectron spectrum (XPS). It counts from the clean face's vacuum level, with the substrate's own lines held where they are on the clean face, as spectra are aligned in practice. A measured spectrum counts from the sample's Fermi level, and so lies several eV lower, so it's the distances between the lines here, the substrate's included, that compare with one. A shift is this line less the other, so that a positive one is a higher binding energy. Its initial-state part is the change in the depth of the shell's Kohn–Sham level without a hole, and its final-state part is the rest, which is negative where the hole is better screened. Satellites, multiplets and vibrations are left out.", "method": "Plane-wave PAW DFT in VASP 6.6.1, in r²SCAN, HSE06 and PBEsol, all on that one structure, with a cutoff of 450 eV, real-space projectors, Gaussian smearing of 0.05 eV, the Γ point, and the Coulomb kernel cut off across the vacuum. The PAW files are H, O, Mg_GW, Hf_sv_GW, C and N_GW. Each energy is the difference of two self-consistent total energies, with and without the hole (ΔSCF). The hole is spherical and has no spin, and the rest of the core is frozen. The runs have no spin. The electron leaves the slab. Our own classical correction turns the thin slab, with a hole in every cell, into a thick solid with one hole. It treats the hole as a charge in a layered dielectric (after Komsa and Pasquarello, Phys. Rev. Lett. 110, 095505, 2013), whose permittivity is the slab's own answer to a field in r²SCAN. With a hole the bands' fillings are held, with few or no empty bands, so VASP's warnings of too few bands and of their order are expected. The energy is minimised until a step gains under 3 meV, or for at most 16 steps (twice, if those still gain over 30), in PBEsol from the ground state's orbitals, and then in each other functional from the last one's. That aims at the state which grows out of the ground state, though where the hole pulls an empty level down, electrons can drift into it. Charges are Bader's, from critic2, and count the hole's own. They're only a rough guide to a shift, since a hole makes its atom's basin swell, and the border between two atoms of one element moves easily. So a species' gain of Bader electrons overstates what the hole draws from the slab, most of all where its atom is bonded to the surface. A bond here is a distance within about 0.4 Å of the sum of two covalent radii.", "scale": "The calculation gives only differences, so each functional is made to match one measured line of each element, which no shift depends on: Hf 4f7/2 at 14.2 eV from the Fermi level in hafnium (as given by the X-Ray Data Booklet), with HSE06 made to match r²SCAN on HfCl4 gas instead; N 1s at 405.52 eV in NH3 gas (as given by Jana and Herbert, 2023); C 1s at 290.84 eV in CH4 gas (as given by Wang and Chong, 2025); O 1s at 539.9 eV in H2O gas (as given by Ozaki et al., 2016); Mg 2p3/2 at 49.5 eV from the Fermi level in magnesium (as given by the X-Ray Data Booklet), with HSE06 made to match r²SCAN on MgCp2 gas instead. ", "known_errors": "Our lab check was on OH, water and small molecules on oxides, half of them on TiO₂. r²SCAN missed 14 measured shifts between two lines of one element in one sample by 0.30 eV on average, or 11% of their mean size (HSE06 by 0.31 eV and PBEsol by 0.29 eV), and by 1.1 at most, and had the right sign in 14 of the 14 of 0.2 eV or more. It missed 4 distances between lines of unlike elements by 0.34 eV on average, or 0.16% (HSE06 by 0.26 eV and PBEsol by 0.53 eV), and by 0.5 at most. That met our own marks. It had no case like this one, with such a species on this sort of substrate, so these values' errors may be larger. A transition metal's own line in a compound is less sure: r²SCAN missed 6 measured shifts of Ti, Cr, Fe and Co between gases by 0.45 eV on average, or 18% (HSE06 by 0.30 eV). The scale of Hf and Mg is set in a metallic crystal, and carries over to other materials less well. On such scales r²SCAN's binding energies of gases were off from measurements by -0.1 to +0.1 eV for Sn, -1.2 to -0.3 eV for Ti, -1.1 to -0.3 eV for Cr, +0.3 to +0.4 eV for Fe and +0.2 to +0.9 eV for Co (at most 0.3%), and no other element was tested. A distance between such a line and another element's has that error too, and shifts between like compounds should be surer. On the molecules by which we chose the PAW files, r²SCAN's shifts differed on average from those of all-electron PySCF, whose whole core relaxes, by 0.04 eV for Hf (2%; 3 molecules; 0.25 eV in the final-state part alone), 0.04 eV for N (1%; 8 molecules; 0.02 eV in the final-state part alone), 0.05 eV for C (1%; 10 molecules; 0.03 eV in the final-state part alone), 0.03 eV for O (2%; 8 molecules; 0.05 eV in the final-state part alone) and 0.29 eV for Mg (12%; 4 molecules; 0.07 eV in the final-state part alone). In tests on a few insulators and semiconductors, a line moved by 0.03 eV on average and 0.16 at most with the holes twice as far apart, at the same coverage (21 holes, in PBEsol); by 0.03 eV on average and 0.10 at most with a thicker slab (9 holes, in PBEsol); by 0.01 eV on average and 0.08 at most with a finer k-mesh (15 holes, in PBEsol); by 0.03 eV on average and 0.13 at most with a cutoff of 600 eV and exact projectors (9 holes, in r²SCAN). Between our thin slabs of one compound, the distance of the substrate's own lines from each other varies by up to about 0.4 eV (0.7 in SrTiO₃). No shift of a surface species from a free molecule was checked against measurements, and such a one also has the error of the face's vacuum level. The lines are for this coverage, and include the field of the species in the other cells. In three PBEsol tests outside metals, a quarter of the coverage moved a line by 0.14 to 0.37 eV, or 14 to 27% of the species' change to the vacuum level. A line also depends on its structure: bonds 0.02 Å shorter moved one molecule's Hf 4f by 0.22 eV.", "substrate": {"about": "Its own lines are of a hole on one atom near the clean slab's middle, which is only 3 Å under its outermost atoms, moved by their initial-state shifts to the mean of that element's atoms there.", "binding_energy_eV": {"Mg 2p3/2": {"r²SCAN": 51.51, "HSE06": 51.55, "PBEsol": 51.35}, "O 1s": {"r²SCAN": 532.23, "HSE06": 532.09, "PBEsol": 532.36}}, "electronic_permittivity_in_the_slab's_middle_in_r²SCAN": 2.9, "change_of_the_vacuum_level_from_the_clean_face's_in_r²SCAN_eV": 1.32}, "lines": [{"line": "Hf 4f7/2", "atom": "Hf1", "which_is": "Hf in Hf(NMe2)4, bonded to 4 N, and to O of the surface", "atoms_like_it_with_itself": 1, "bond_lengths_ang": {"N": [2.07, 2.08, 2.1, 2.1], "surface O": [2.37]}, "height_over_the_clean_face's_outermost_heavy_atom_ang": 2.8, "binding_energy_eV": {"r²SCAN": 18.77, "HSE06": 18.75, "PBEsol": 18.46}, "shifts": [{"from": "free Hf(NMe2)4's Hf bonded to 4 N", "eV": {"r²SCAN": -1.43, "HSE06": -1.43, "PBEsol": -1.46}, "initial-state_part_in_r²SCAN_eV": -0.62, "final-state_part_in_r²SCAN_eV": -0.81}], "in_r²SCAN": {"bader_charge_without_and_with_the_hole_e": [2.4, 2.39], "species'_gain_of_bader_electrons_with_the_hole": 0.17, "correction_for_the_hole's_images_already_included_eV": 3.68}}, {"line": "N 1s", "atom": "N2", "which_is": "N in Hf(NMe2)4, bonded to 2 C and Hf", "atoms_like_it_with_itself": 1, "bond_lengths_ang": {"C": [1.44, 1.45], "Hf": [2.08]}, "height_over_the_clean_face's_outermost_heavy_atom_ang": 4.8, "binding_energy_eV": {"r²SCAN": 400.42, "HSE06": 400.43, "PBEsol": 400.62}, "shifts": [{"from": "free Hf(NMe2)4's N bonded to 2 C and Hf", "eV": {"r²SCAN": -2.54, "HSE06": -2.57, "PBEsol": -2.51}, "initial-state_part_in_r²SCAN_eV": -1.76, "final-state_part_in_r²SCAN_eV": -0.78}], "in_r²SCAN": {"bader_charge_without_and_with_the_hole_e": [-1.28, -1.21], "species'_gain_of_bader_electrons_with_the_hole": 0.14, "correction_for_the_hole's_images_already_included_eV": 3.86}}, {"line": "N 1s", "atom": "N3", "which_is": "N in Hf(NMe2)4, bonded to 2 C and Hf", "atoms_like_it_with_itself": 3, "bond_lengths_ang": {"C": [1.45, 1.45], "Hf": [2.1]}, "hydrogen_bonds": ["accepted from O, 1.95 Å from the H"], "height_over_the_clean_face's_outermost_heavy_atom_ang": 2.7, "binding_energy_eV": {"r²SCAN": 401.12, "HSE06": 401.14, "PBEsol": 401.29}, "shifts": [{"from": "free Hf(NMe2)4's N bonded to 2 C and Hf", "eV": {"r²SCAN": -1.84, "HSE06": -1.86, "PBEsol": -1.84}, "initial-state_part_in_r²SCAN_eV": -1.07, "final-state_part_in_r²SCAN_eV": -0.77}], "in_r²SCAN": {"bader_charge_without_and_with_the_hole_e": [-1.28, -1.2], "species'_gain_of_bader_electrons_with_the_hole": 0.12, "range_of_the_like_atoms'_initial-state_shifts_from_this_one_eV": [0.0, 0.18], "correction_for_the_hole's_images_already_included_eV": 3.65}}, {"line": "C 1s", "atom": "C4", "which_is": "C in Hf(NMe2)4, bonded to 3 H and N", "atoms_like_it_with_itself": 2, "bond_lengths_ang": {"H": [1.09, 1.1, 1.1], "N": [1.44]}, "height_over_the_clean_face's_outermost_heavy_atom_ang": 5.8, "binding_energy_eV": {"r²SCAN": 288.51, "HSE06": 288.51, "PBEsol": 288.52}, "shifts": [{"from": "free Hf(NMe2)4's C bonded to 3 H and N (the mean of 8 such atoms, at 290.92 eV in r²SCAN, which lie from 290.85 to 290.98)", "eV": {"r²SCAN": -2.4, "HSE06": -2.43, "PBEsol": -2.37}, "initial-state_part_in_r²SCAN_eV": -1.65, "final-state_part_in_r²SCAN_eV": -0.75}], "in_r²SCAN": {"bader_charge_without_and_with_the_hole_e": [0.51, -0.69], "species'_gain_of_bader_electrons_with_the_hole": 0.13, "range_of_the_like_atoms'_initial-state_shifts_from_this_one_eV": [0.0, 0.12], "correction_for_the_hole's_images_already_included_eV": 3.98}}, {"line": "C 1s", "atom": "C5", "which_is": "C in Hf(NMe2)4, bonded to 3 H and N", "atoms_like_it_with_itself": 6, "bond_lengths_ang": {"H": [1.09, 1.1, 1.1], "N": [1.45]}, "height_over_the_clean_face's_outermost_heavy_atom_ang": 2.9, "binding_energy_eV": {"r²SCAN": 289.06, "HSE06": 289.07, "PBEsol": 289.03}, "shifts": [{"from": "free Hf(NMe2)4's C bonded to 3 H and N (the mean of 8 such atoms, at 290.92 eV in r²SCAN, which lie from 290.85 to 290.98)", "eV": {"r²SCAN": -1.86, "HSE06": -1.87, "PBEsol": -1.87}, "initial-state_part_in_r²SCAN_eV": -0.89, "final-state_part_in_r²SCAN_eV": -0.97}], "in_r²SCAN": {"bader_charge_without_and_with_the_hole_e": [0.38, -0.74], "species'_gain_of_bader_electrons_with_the_hole": 0.1, "range_of_the_like_atoms'_initial-state_shifts_from_this_one_eV": [-0.05, 0.07], "correction_for_the_hole's_images_already_included_eV": 3.63}}, {"line": "O 1s", "atom": "O6", "which_is": "surface O bonded to H and 3 Mg, and to Hf of the species", "atoms_like_it_with_itself": 1, "bond_lengths_ang": {"H": [0.97], "Mg": [2.26, 2.28, 2.33], "species Hf": [2.37]}, "hydrogen_bonds": ["donated to O, 2.10 Å from the H", "donated to O, 2.15 Å from the H"], "height_over_the_clean_face's_outermost_heavy_atom_ang": 0.4, "binding_energy_eV": {"r²SCAN": 534.03, "HSE06": 533.94, "PBEsol": 533.95}, "shifts": [{"from": "the substrate's own line", "eV": {"r²SCAN": 1.8, "HSE06": 1.86, "PBEsol": 1.58}, "initial-state_part_in_r²SCAN_eV": 1.78, "final-state_part_in_r²SCAN_eV": 0.02}], "in_r²SCAN": {"bader_charge_without_and_with_the_hole_e": [-1.47, -0.93], "correction_for_the_hole's_images_already_included_eV": 3.5}}], "agreement_of_the_functionals": {"shifts_whose_sign_they_agree_on": 6, "shifts_whose_sign_they_disagree_on": 0, "their_mean_span": "0.08 eV, or 4% of the shifts' mean size"}, "clean_face's_top_atoms'_binding_energies_in_r²SCAN_eV": ["O bonded to H and 3 Mg, 0.0 Å deep: 534.41", "O bonded to 6 Mg, 2.3 Å deep: 532.23"], "structure": {"about": "In Å, with z along the outward normal. The atoms with lines are numbered, and the rest of the species and the slab's nearest atoms follow.", "cell_ang": [[10.276, 0.0, 0.0], [-5.138, 8.899, 0.0], [0.0, 0.0, 25.0]], "atoms": ["Hf1 0.00 0.00 0.00", "N2 0.11 -0.01 2.08", "N3 -0.15 -2.10 -0.03", "C4 1.14 0.40 3.01", "C5 3.22 0.51 0.11", "O6 -0.08 -0.19 -2.36", "C 1.72 2.35 0.31", "N 1.84 0.95 -0.03", "H 2.16 2.59 1.29", "H 2.21 2.99 -0.44", "H 0.67 2.65 0.36", "H 3.90 1.15 -0.47", "H 3.35 -0.51 -0.25", "H 3.56 0.55 1.16", "C -1.23 -3.04 0.21", "C 1.08 -2.61 0.54", "H -1.43 -3.19 1.29", "H -2.15 -2.72 -0.28", "H -0.98 -4.03 -0.20", "H 1.89 -1.87 0.48", "H 1.43 -3.51 0.00", "H 0.98 -2.87 1.61", "C -0.99 -0.60 2.82", "H 1.99 0.82 2.49", "H 1.50 -0.45 3.61", "H 0.77 1.15 3.73", "H -1.76 -0.99 2.16", "H -0.65 -1.44 3.45", "H -1.47 0.13 3.50", "C -2.04 2.47 0.35", "N -1.78 1.10 -0.04", "C -2.96 0.30 0.22", "H -1.25 3.15 0.01", "H -2.98 2.84 -0.11", "H -2.14 2.59 1.44", "H -2.76 -0.76 0.09", "H -3.34 0.43 1.25", "H -3.78 0.57 -0.47", "H -0.59 -1.01 -2.25", "H 2.25 1.22 -1.86", "H -2.27 1.32 -1.86", "H 0.01 -2.85 -1.82", "H 2.60 4.44 -1.81", "H -2.86 -1.40 -1.86", "H -5.27 -0.09 -1.82", "H 2.42 -1.67 -1.83", "H 0.00 2.88 -1.81", "Mg 0.86 -1.59 -3.86", "H 2.53 -4.61 -1.81", "Mg -1.78 -0.05 -3.87", "Mg 0.82 1.38 -3.83", "H 5.13 2.88 -1.79", "O 2.50 1.36 -2.78", "O 2.53 4.36 -2.76", "O -2.59 1.40 -2.78", "O -5.15 -0.11 -2.77", "O -2.56 -1.55 -2.76", "O 2.54 -1.58 -2.77", "O -0.03 -3.02 -2.77", "O -0.04 2.83 -2.76", "O -0.89 -1.55 -5.01", "O 2.54 -4.53 -2.76"]}, "run_times": ["the ground state of a slab in VASP, in PBEsol and then r²SCAN and then HSE06, with its answer to a field (145 atoms): 879 s on 16 vCPUs (AMD EPYC).", "a core hole of a slab in VASP, in PBEsol and then r²SCAN and then HSE06, 6 runs (145 atoms): 445 to 859 s each on 16 vCPUs (AMD EPYC, Intel Xeon)."]}